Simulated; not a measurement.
{"formula": "La8Co3Ir2", "space_group": "C2/m", "property": "Mössbauer parameters", "of": {"nucleus": "193Ir"}, "method": {"name": "r²SCAN", "program": "dft", "known_error": "These runs use's own PAW data, which differ from the ground state's."}, "notes": ["Spin–orbit coupling is left out, which can move the gradients at and beside Ir. In our tests it moved some heavy elements' by next to nothing, and Bi's in Bi₂Se₃ by over half.", "The remaining notes are on the crystal's structure and ground state.", "r²SCAN puts the magnetic metals Cr, Fe and Co too low in energy beside many of their compounds, so one that has been made can seem unstable, most of all where that element is among its competing phases."], "values": {"sites": {"Ir": {"isomer_shift_mm_per_s": 3.47, "quadrupole_splitting_mm_per_s": 1.56, "Vzz_1e21_V_per_m2": 9.21, "asymmetry": 0.79, "Vzz_axis": "along b"}}}, "structure": {"cell": {"a": 13.07, "b": 8.446, "c": 6.908, "beta": 90.9}, "sites": [["La", "4i", 0.1073, 0, 0.6776], ["La", "4i", 0.3912, 0, 0.3417], ["La", "8j", 0.1307, 0.2446, 0.167], ["Co", "2a", 0, 0, 0], ["Co", "4h", 0, 0.2665, 0.5], ["Ir", "4i", 0.2546, 0, 0.0067]], "relaxed_in": "r²SCAN", "starting_structure": "a calculated one from the Alexandria database"}, "ground_state": {"method": "r²SCAN", "program": "dft", "energy_above_hull_meV_per_atom": 131, "magnetic_order": "none"}, "notes_on_the_results": {"notes": ["The parameters are for atoms at rest. Velocities are for the γ ray of 73 keV. The splitting has the sign of eQVzz, for the ground level's tabulated quadrupole moment Q of +751 mb (Stone, IAEA, INDC(NDS)-0833, 2021).", "By Löwdin's projections in the DFT code, Ir's d orbitals hold 8.11 electrons, and dxy + dx²−y² − (dxz + dyz)/2 − dz² is −0.04, with z along the axis of Vzz. These counts move charge from anions to cations, so they compare only between sites with like neighbours, and to about 0.03 electron. A positive imbalance makes Vzz more positive, but uneven p orbitals, which aren't counted, often outweigh it.", "The isomer shift is against Ir metal, from the density at the nucleus by a straight line that is fitted to the measured shifts of 7 sites. So few sites make the known error itself unsure, and five of them are complex ions, which we calculated in salts of our own choice."]}, "run_times": {"this_property": ["r²SCAN single point with electric field gradients (13 atoms, 512 k-points): 71 s on 16 vCPUs (Intel Xeon).", "r²SCAN single point with electric field gradients on a coarser k-mesh as a check (13 atoms, 240 k-points): 2.6 min on 4 vCPUs (Intel Xeon).", "r²SCAN single point (13 atoms, 240 k-points): 37 s on 16 vCPUs (AMD EPYC).", "Together these used 39 vCPU-minutes."]}}